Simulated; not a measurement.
{"formula": "CaReN3", "space_group": "C2/c", "property": "electric field gradients and quadrupole couplings", "method": {"name": "r²SCAN", "program": "dft", "known_error": "In our tests on 74 crystals, 83 quadrupole couplings of various elements lay typically 10% from the measured ones, and within 25% four times in five, though small ones can be far off."}, "notes": ["The gradients are for atoms at rest. Vzz is the tensor's principal value of largest size. A coupling is the size of eQVzz/h, for the isotope's tabulated quadrupole moment Q (Stone, IAEA, INDC(NDS)-0833, 2021). A site's number counts its element's sites in the structure's order. The gradients are calculated with harder PAW data than usual, which can change the gradients at elements other than Re by about a tenth.", "Spin–orbit coupling is left out, which can move the gradients at and beside Re. In our tests it moved some heavy elements' by next to nothing, and Bi's in Bi₂Se₃ by over half.", "The remaining notes are on the crystal's structure and ground state.", "The gap in r²SCAN is typically 20 to 30% too narrow, by our tests."], "caution": "Some of these results are doubtful; see the notes after them.", "structure": {"cell": {"a": 10.902, "b": 9.774, "c": 6.191, "beta": 110.21}, "sites": [["Ca", "4e", 0, 0.0865, 0.25], ["Ca", "4e", 0, 0.6994, 0.25], ["Re", "8f", 0.2095, 0.4109, 0.2347], ["N", "8f", 0.1193, 0.1087, 0.6608], ["N", "8f", 0.1358, 0.2524, 0.1654], ["N", "8f", 0.1494, 0.4958, 0.4544]], "relaxed_in": "r²SCAN", "starting_structure": "a calculated one from the Materials Project"}, "values": {"sites": {"Ca1": {"Vzz_1e21_V_per_m2": 1.7, "asymmetry": 0.28, "isotope": "43Ca", "quadrupole_coupling_size_MHz": 1.67, "highest_NQR_line_MHz": 0.356}, "Ca2": {"Vzz_1e21_V_per_m2": 3.19, "asymmetry": 0.42, "isotope": "43Ca", "quadrupole_coupling_size_MHz": 3.15, "highest_NQR_line_MHz": 0.663}, "Re": {"Vzz_1e21_V_per_m2": 13.9, "asymmetry": 0.48, "Vzz_axis": "at 25° to its shortest bond (to N)", "isotope": "187Re", "quadrupole_coupling_size_MHz": 650, "highest_NQR_line_MHz": 187}, "N1": {"Vzz_1e21_V_per_m2": 3.16, "asymmetry": 0.83, "isotope": "14N", "quadrupole_coupling_size_MHz": 1.56, "highest_NQR_line_MHz": 1.5}, "N2": {"Vzz_1e21_V_per_m2": -3.36, "asymmetry": 0.83, "isotope": "14N", "quadrupole_coupling_size_MHz": 1.66, "highest_NQR_line_MHz": 1.59}, "N3": {"Vzz_1e21_V_per_m2": -1.26, "asymmetry": 0.78, "isotope": "14N", "quadrupole_coupling_size_MHz": 0.622, "highest_NQR_line_MHz": 0.588}}}, "ground_state": {"method": "r²SCAN", "program": "dft", "energy_above_hull_meV_per_atom": 0, "magnetic_order": "none"}, "notes_on_the_results": {"notes": ["By Löwdin's projections, Re's d orbitals hold 5.01 electrons, and dxy + dx²−y² − (dxz + dyz)/2 − dz² is −0.05, with z along the axis of Vzz. These counts move charge from anions to cations, so they compare only between sites with like neighbours, and to about 0.03 electron. A positive imbalance makes Vzz more positive, but uneven p orbitals, which aren't counted, often outweigh it.", "Where the asymmetry is near 1, Vzz's sign and axis say little."]}, "run_times": {"this_property": ["r²SCAN single point with electric field gradients (20 atoms, 120 k-points, 800 eV cutoff): 31 s on 16 vCPUs (Intel Xeon).", "r²SCAN single point (20 atoms, 120 k-points): 13 s on 16 vCPUs (Intel Xeon).", "Together these used 12 vCPU-minutes."]}}